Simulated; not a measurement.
{"formula": "LaAuSnS", "space_group": "R-3m", "property": "electric field gradients and quadrupole couplings", "method": {"name": "r²SCAN+rVV10", "program": "dft", "known_error": "These runs use's own PAW data, which differ from the ground state's."}, "notes": ["The gradients are for atoms at rest. Vzz is the tensor's principal value of largest size. A coupling is the size of eQVzz/h, for the isotope's tabulated quadrupole moment Q (Stone, IAEA, INDC(NDS)-0833, 2021).", "Spin–orbit coupling is left out, which can move the gradients at and beside Au and Sn. In our tests it moved some heavy elements' by next to nothing, and Bi's in Bi₂Se₃ by over half."], "caution": "Some of these results are doubtful; see the notes after them.", "values": {"sites": {"La": {"Vzz_1e21_V_per_m2": 2.3, "asymmetry": 0.0, "isotope": "139La", "quadrupole_coupling_size_MHz": 11.5, "highest_NQR_line_MHz": 2.46}, "Au": {"Vzz_1e21_V_per_m2": 5.74, "asymmetry": 0.0, "Vzz_axis": "along c (towards a neighbouring Sn)", "isotope": "197Au", "quadrupole_coupling_size_MHz": 75.9, "highest_NQR_line_MHz": 37.9}, "Sn": {"Vzz_1e21_V_per_m2": 5.67, "asymmetry": 0.0}, "S": {"Vzz_1e21_V_per_m2": -0.36, "asymmetry": 0.0, "isotope": "33S", "quadrupole_coupling_size_MHz": 0.596, "highest_NQR_line_MHz": 0.298}}}, "structure": {"cell": {"a": 4.611, "c": 34.774}, "sites": [["La", "6c", 0, 0, 0.1118], ["Au", "6c", 0, 0, 0.3814], ["Sn", "6c", 0, 0, 0.2995], ["S", "6c", 0, 0, 0.1966]], "relaxed_in": "r²SCAN+rVV10", "starting_structure": "a calculated one from the Alexandria database"}, "ground_state": {"method": "r²SCAN+rVV10", "program": "dft", "energy_above_hull_meV_per_atom": 124, "magnetic_order": "none"}, "notes_on_the_results": {"notes": ["By Löwdin's projections in the DFT code, Au's d orbitals hold 9.62 electrons, and dxy + dx²−y² − (dxz + dyz)/2 − dz² is −0.02, with z along the axis of Vzz. These counts move charge from anions to cations, so they compare only between sites with like neighbours, and to about 0.03 electron. A positive imbalance makes Vzz more positive, but uneven p orbitals, which aren't counted, often outweigh it.", "The gradient at Au is less sure than the known error says. Those of linear gold(I) were 11 to 38% too small, and those of square-planar gold(III) up to 1.9 mm/s off, most of all where the measured one is near zero.", "At La, Sn and S, a coarser mesh of k-points may change the gradient by up to a quarter, or by 0.04 × 10²¹ V/m² where it is small.", "The remaining notes are on the crystal's structure and ground state.", "Spin–orbit coupling takes the ground state's density of states at the Fermi level from 0.25 to 0.30 per eV per atom."]}, "run_times": {"this_property": ["r²SCAN+rVV10 single point with electric field gradients (8 atoms, 2,700 k-points): 1.8 min on 4 vCPUs (Intel Xeon).", "r²SCAN+rVV10 single point with electric field gradients on a coarser k-mesh as a check (8 atoms, 968 k-points): 45 s on 4 vCPUs (Intel Xeon).", "r²SCAN+rVV10 single point (8 atoms, 512 k-points): 49 s on 4 vCPUs (Intel Xeon).", "Together these used 13 vCPU-minutes."]}}